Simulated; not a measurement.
{"material": "amorphous SiO₂/largely crystalline HfO₂ with an oxide layer of 75% Dy and 25% Ta", "family": "dipole layers between amorphous silica and largely crystalline hafnia", "design": {"dopant": "Dy", "codopant": "Ta", "share": 25}, "added_cations_1e14_per_cm2": {"Dy": 5.44, "Ta": 1.81}, "method": "Learned potentials made this structure. NEP89 quenched the two films, and PET-MAD relaxed them, and then, with every mass set to 25 u, melted the middle of the stack at 5000 K, held it at 3200 K for 4.5 ps, cooled it to 1400 K in 9 ps and then to 100 K, and relaxed it. r²SCAN in our DFT code at 500 eV (PAW, Γ point, dipole correction) then relaxed it for up to 12 steps, towards 0.12 eV/Å. Atoms tagged 0 stayed where the potentials put them, and those tagged 2 moved as one body. The undoped stacks' and crystalline oxides' values were calculated beforehand in our DFT code, with the same PAW files. A threshold shift is the vacuum step of a blank, which is the same stack with a layer of HfO₂, less this stack's. The learned potential is poor for open 4f shells, so it melted Y in place of Dy, and only the DFT relaxation tells the two apart. There Dy is trivalent, with its 4f electrons held in the core, so their levels are left out of the gap.", "check_against_measurements": "This method missed its check: for six elements, differences between mean shifts were 0.32 V off, where 0.25 was allowed and predicting no change gives 0.44. That supports a large change's direction, and not its size. The other quantities are unchecked. Measured with Dy alone, in other stacks: about −0.25 V from a 1 nm cap, of which an unknown share reached the interface (Van Elshocht et al., Journal of Vacuum Science and Technology B 27, 209, 2009).", "limits": "There is no silicon channel, gate metal or fixed charge, and the layer was put at the interface by hand. The potentials have no explicit long-range electrostatics. PET-MAD's energies favour large dipoles more than r²SCAN's do, so it probably exaggerates differences between layers. The slab's free faces can set its gap. The melt's height is fixed by an assumed volume for each oxide, which the added thickness mostly repeats.", "note": "This is one small glass. Its step scatters from glass to glass by 0.6 to 1.2 V, depending on the layer, so only the mean of many is a prediction. A state's shares are as our DFT code divides it among the atoms, and another division would give other shares.", "caution": "Some of these results are doubtful; see the notes after them.", "zero_of_the_shifts": "The blank only adds HfO₂ to HfO₂, which should shift nothing, yet its vacuum step lies 0.26 ± 0.05 V from that of the stack with no layer, for an unknown cause. So the zero of these shifts is unsure by about that much, and those from the blank were mostly more negative than the measured ones.", "threshold_shift_of_all_cells_V": {"mean": -0.302, "standard_error": 0.072, "cells": 127, "mean_from_the_stack_with_no_layer": -0.039}, "r2SCAN": {"vacuum_step_hafnia_less_silica_eV": 0.004, "slab_gap_eV": 3.663, "highest_filled_state_shares": {"O": 0.96, "Si": 0.0, "Hf": 0.04, "Dy": 0.0, "Ta": 0.0}, "lowest_empty_state_shares": {"O": 0.41, "Si": 0.01, "Hf": 0.13, "Dy": 0.09, "Ta": 0.36}, "threshold_shift_V": -1.589, "largest_force_left_eV_per_angstrom": 0.086, "dopants": {"Dy": {"effective_coordination_number": 5.31, "oxygen_bond_angstrom": 2.269, "share_of_its_oxygens_on_Si": 0.57, "share_of_its_oxygens_on_Hf": 0.39}, "Ta": {"effective_coordination_number": 5.08, "oxygen_bond_angstrom": 1.943, "share_of_its_oxygens_on_Si": 0.27, "share_of_its_oxygens_on_Hf": 0.55}}, "Si_O_Si_bridges": 42, "oxygens_on_one_Si": 12, "O_O_bonds": 0}, "structure_from_the_learned_potentials": {"cell_angstrom": [10.5, 10.5, 29.0], "elements": "O O Si O O O O Si O O O Si O O O Si O Si Si O O O O O O O Si O Si Si O O O Si O O Si O Si O Si O O O O Si O O Si O Si O O O O Si O O Si O O Si Si O O Si Si O Si Si O O O Hf O Hf O Hf Hf Hf Hf Hf O O O O O Hf O O O O O O O Hf O Hf O Hf O Hf O O Hf O Hf O Hf O O O Hf O O O O Hf O O O O O Hf O Hf Hf O O O Hf O Hf O O O O Hf O Hf O O O O O O O O Dy O O O Ta Dy Ta O O O Dy Dy O Dy Dy O O O", "tags": "0111011001111001111101001101100101010000011001100000110001111011000011011112221212222212111212112221222111221211112221221212112112111111222221211111111111111111111111", "positions_angstrom": [[8.967, 6.445, 8.085], [9.824, 0.697, 13.197], [2.232, 2.738, 11.475], [5.086, 6.859, 9.562], [9.405, 0.626, 7.971], [0.1, 6.522, 11.962], [9.295, 4.939, 10.248], [9.169, 3.607, 6.216], [5.308, 5.463, 5.257], [3.902, 2.324, 14.243], [0.609, 9.223, 12.054], [0.303, 7.847, 12.893], [1.624, 7.613, 13.847], [7.286, 8.563, 7.848], [1.901, 3.538, 7.498], [0.262, 0.309, 11.955], [7.745, 10.301, 10.194], [2.034, 4.347, 8.884], [9.217, 10.39, 9.415], [3.081, 9.984, 9.955], [4.008, 9.13, 7.337], [3.61, 4.76, 9.094], [6.119, 5.39, 7.69], [0.86, 5.498, 8.758], [5.451, 0.454, 11.381], [6.591, 6.12, 14.396], [3.455, 10.267, 8.333], [8.393, 5.449, 12.777], [1.688, 7.778, 15.468], [6.698, 5.622, 6.138], [3.082, 10.198, 5.175], [10.211, 0.589, 10.458], [2.336, 0.606, 7.509], [6.759, 9.94, 11.443], [7.866, 4.524, 5.791], [6.029, 5.891, 11.778], [9.377, 0.523, 6.344], [7.292, 7.122, 5.782], [1.704, 3.716, 5.895], [3.676, 7.601, 5.042], [1.979, 0.696, 5.914], [4.576, 10.334, 14.696], [5.991, 8.499, 11.481], [3.804, 6.419, 7.222], [4.608, 0.813, 8.856], [3.167, 3.797, 14.143], [6.455, 3.628, 13.225], [8.884, 2.026, 5.891], [8.414, 7.812, 8.759], [9.402, 3.874, 7.801], [4.685, 5.792, 8.413], [0.396, 0.261, 5.766], [1.624, 3.399, 10.137], [5.462, 7.141, 16.927], [2.661, 4.949, 5.332], [9.754, 5.168, 8.706], [0.123, 4.007, 5.533], [2.581, 3.823, 12.608], [6.78, 5.169, 13.031], [4.064, 5.04, 14.534], [7.679, 7.266, 10.101], [7.172, 8.71, 6.214], [9.715, 5.133, 11.813], [3.625, 2.034, 11.045], [8.358, 9.813, 5.845], [4.127, 9.036, 5.721], [3.829, 6.07, 5.639], [2.122, 2.226, 5.338], [6.198, 7.08, 10.707], [4.172, 0.689, 10.398], [5.762, 9.239, 5.548], [9.599, 8.83, 9.135], [0.01, 6.866, 19.478], [7.548, 2.127, 16.958], [7.316, 6.646, 19.158], [3.865, 9.45, 22.423], [0.363, 5.568, 23.903], [2.112, 1.613, 23.527], [3.989, 8.267, 18.057], [7.36, 4.206, 22.433], [5.693, 5.542, 19.828], [2.113, 6.865, 23.531], [9.103, 5.616, 21.952], [7.365, 8.014, 23.958], [9.101, 0.365, 21.94], [0.363, 8.011, 23.954], [3.812, 9.605, 20.213], [0.362, 4.202, 22.429], [7.35, 10.167, 20.363], [0.566, 8.81, 15.992], [8.905, 9.371, 18.343], [5.616, 8.335, 22.143], [5.154, 4.454, 18.262], [2.112, 5.615, 21.948], [2.074, 7.881, 18.628], [0.124, 8.294, 17.979], [7.36, 2.761, 23.956], [7.362, 9.452, 22.424], [9.109, 3.089, 22.14], [9.213, 5.313, 19.724], [9.112, 8.335, 22.14], [0.362, 9.451, 22.425], [7.357, 0.319, 23.898], [0.469, 4.567, 20.373], [7.35, 8.09, 17.732], [3.565, 1.617, 19.577], [9.108, 1.615, 23.526], [5.611, 3.089, 22.142], [2.046, 0.202, 19.824], [5.614, 5.618, 21.95], [7.331, 3.966, 16.392], [4.143, 2.571, 16.772], [0.327, 1.4, 17.45], [2.299, 5.121, 18.146], [3.864, 0.316, 23.896], [2.114, 3.086, 22.137], [0.363, 2.759, 23.949], [9.244, 0.276, 19.863], [5.61, 0.366, 21.938], [3.863, 8.01, 23.954], [7.413, 4.387, 20.328], [2.113, 8.336, 22.139], [4.154, 6.882, 19.576], [5.614, 6.865, 23.536], [8.962, 1.615, 18.351], [3.456, 3.349, 18.581], [5.611, 1.612, 23.526], [9.97, 4.416, 15.343], [3.748, 4.434, 20.34], [0.355, 0.318, 23.896], [5.512, 0.312, 19.688], [9.523, 1.494, 15.878], [2.029, 6.118, 19.845], [0.316, 9.517, 20.349], [7.273, 10.268, 12.921], [9.058, 7.152, 17.065], [7.36, 5.569, 23.914], [9.112, 6.866, 23.536], [3.86, 2.758, 23.956], [3.863, 4.202, 22.43], [2.11, 0.363, 21.944], [1.718, 1.056, 15.655], [3.863, 5.568, 23.905], [1.082, 10.197, 18.038], [1.552, 2.933, 17.577], [1.426, 1.471, 12.151], [1.858, 3.773, 15.119], [9.882, 4.569, 17.941], [8.795, 6.273, 15.109], [6.241, 1.568, 18.369], [10.341, 3.808, 12.413], [3.23, 7.993, 15.952], [0.814, 4.604, 16.741], [5.859, 1.554, 13.574], [3.549, 0.946, 15.926], [7.243, 8.653, 15.708], [5.807, 9.185, 18.508], [3.707, 10.282, 17.402], [8.658, 10.096, 14.729], [5.286, 8.193, 14.91], [1.098, 6.417, 16.195], [0.15, 2.602, 14.161], [5.46, 4.9, 16.167], [0.524, 1.519, 19.685], [9.482, 8.018, 13.831], [7.005, 1.113, 15.341]]}, "structure_after_r2SCAN": {"cell_angstrom": [10.5, 10.5, 29.0], "elements": "O O Si O O O O Si O O O Si O O O Si O Si Si O O O O O O O Si O Si Si O O O Si O O Si O Si O Si O O O O Si O O Si O Si O O O O Si O O Si O O Si Si O O Si Si O Si Si O O O Hf O Hf O Hf Hf Hf Hf Hf O O O O O Hf O O O O O O O Hf O Hf O Hf O Hf O O Hf O Hf O Hf O O O Hf O O O O Hf O O O O O Hf O Hf Hf O O O Hf O Hf O O O O Hf O Hf O O O O O O O O Dy O O O Ta Dy Ta O O O Dy Dy O Dy Dy O O O", "tags": "0111011001111001111101001101100101010000011001100000110001111011000011011112221212222212111212112221222111221211112221221212112112111111222221211111111111111111111111", "positions_angstrom": [[8.967, 6.445, 8.085], [9.811, 0.82, 13.15], [2.258, 2.773, 11.434], [5.074, 6.894, 9.529], [9.405, 0.626, 7.971], [0.108, 6.601, 11.885], [9.276, 4.961, 10.233], [9.169, 3.607, 6.216], [5.308, 5.463, 5.257], [3.946, 2.49, 14.116], [0.566, 9.311, 11.979], [0.289, 7.929, 12.822], [1.642, 7.756, 13.736], [7.286, 8.563, 7.848], [1.901, 3.538, 7.498], [0.245, 0.4, 11.92], [7.738, 10.286, 10.198], [2.034, 4.351, 8.877], [9.207, 10.399, 9.417], [3.081, 9.988, 9.953], [4.008, 9.13, 7.337], [3.612, 4.761, 9.089], [6.119, 5.39, 7.69], [0.86, 5.498, 8.758], [5.451, 0.445, 11.372], [6.612, 6.262, 14.288], [3.455, 10.267, 8.333], [8.416, 5.513, 12.734], [1.698, 8.006, 15.345], [6.698, 5.622, 6.138], [3.082, 10.198, 5.175], [10.181, 0.669, 10.425], [2.336, 0.606, 7.509], [6.759, 9.933, 11.459], [7.866, 4.524, 5.791], [6.034, 5.865, 11.693], [9.377, 0.523, 6.344], [7.292, 7.122, 5.782], [1.704, 3.716, 5.895], [3.676, 7.601, 5.042], [1.979, 0.696, 5.914], [4.593, 10.515, 14.637], [5.974, 8.496, 11.486], [3.804, 6.419, 7.222], [4.608, 0.813, 8.856], [3.234, 3.973, 13.998], [6.494, 3.704, 13.215], [8.884, 2.026, 5.891], [8.414, 7.812, 8.759], [9.402, 3.874, 7.801], [4.685, 5.792, 8.413], [0.396, 0.261, 5.766], [1.622, 3.364, 10.082], [5.465, 7.322, 16.78], [2.661, 4.949, 5.332], [9.754, 5.168, 8.706], [0.123, 4.007, 5.533], [2.619, 3.933, 12.475], [6.802, 5.241, 12.985], [4.144, 5.222, 14.331], [7.669, 7.29, 10.095], [7.172, 8.71, 6.214], [9.736, 5.2, 11.784], [3.652, 2.055, 11.021], [8.358, 9.813, 5.845], [4.127, 9.036, 5.721], [3.829, 6.07, 5.639], [2.122, 2.226, 5.338], [6.184, 7.094, 10.682], [4.174, 0.692, 10.398], [5.762, 9.239, 5.548], [9.596, 8.839, 9.132], [0.035, 7.111, 19.342], [7.608, 2.355, 16.822], [7.326, 6.895, 19.025], [3.887, 9.702, 22.269], [0.386, 5.821, 23.749], [2.134, 1.866, 23.372], [4.0, 8.489, 17.912], [7.383, 4.458, 22.279], [5.732, 5.778, 19.686], [2.136, 7.118, 23.377], [9.125, 5.869, 21.797], [7.387, 8.266, 23.804], [9.123, 0.618, 21.786], [0.385, 8.264, 23.8], [3.851, 9.827, 20.069], [0.385, 4.455, 22.274], [7.371, 10.354, 20.199], [0.571, 9.056, 15.832], [8.9, 9.645, 18.149], [5.638, 8.588, 21.988], [5.216, 4.648, 18.143], [2.134, 5.868, 21.794], [2.085, 8.15, 18.502], [0.131, 8.539, 17.856], [7.383, 3.013, 23.802], [7.385, 9.704, 22.269], [9.132, 3.342, 21.985], [9.251, 5.552, 19.572], [9.134, 8.588, 21.985], [0.384, 9.703, 22.271], [7.38, 0.571, 23.743], [0.498, 4.814, 20.213], [7.357, 8.33, 17.602], [3.619, 1.842, 19.451], [9.131, 1.868, 23.371], [5.633, 3.342, 21.988], [2.09, 0.408, 19.661], [5.636, 5.87, 21.796], [7.392, 4.205, 16.226], [4.194, 2.789, 16.631], [0.347, 1.682, 17.384], [2.377, 5.372, 17.995], [3.886, 0.568, 23.742], [2.137, 3.339, 21.982], [0.385, 3.012, 23.795], [9.248, 0.512, 19.716], [5.632, 0.619, 21.784], [3.886, 8.263, 23.8], [7.445, 4.63, 20.17], [2.135, 8.589, 21.985], [4.18, 7.114, 19.412], [5.637, 7.117, 23.382], [8.982, 1.918, 18.276], [3.511, 3.574, 18.467], [5.633, 1.864, 23.372], [10.059, 4.568, 15.223], [3.761, 4.683, 20.191], [0.377, 0.571, 23.742], [5.538, 0.543, 19.539], [9.534, 1.699, 15.808], [2.057, 6.358, 19.699], [0.323, 9.758, 20.184], [7.276, 10.254, 12.93], [9.077, 7.377, 16.964], [7.382, 5.822, 23.759], [9.134, 7.119, 23.381], [3.882, 3.011, 23.802], [3.885, 4.455, 22.276], [2.132, 0.616, 21.789], [1.726, 1.317, 15.514], [3.885, 5.821, 23.751], [1.043, 10.448, 17.886], [1.638, 3.166, 17.451], [1.448, 1.52, 12.118], [1.943, 4.013, 14.99], [9.95, 4.804, 17.785], [8.779, 6.34, 15.086], [6.288, 1.777, 18.216], [10.403, 3.887, 12.354], [3.242, 8.227, 15.818], [0.909, 4.832, 16.611], [5.903, 1.627, 13.519], [3.553, 1.167, 15.816], [7.248, 8.805, 15.587], [5.797, 9.439, 18.308], [3.615, 10.538, 17.324], [8.751, 10.203, 14.732], [5.327, 8.356, 14.768], [1.114, 6.665, 16.106], [0.233, 2.714, 14.122], [5.471, 5.086, 16.045], [0.591, 1.758, 19.541], [9.487, 8.076, 13.78], [7.07, 1.248, 15.262]]}, "notes_on_the_results": {"known_limit": "Where our DFT code holds a lanthanide's 4f shell in the core, it uses pslibrary's PAW files with an added f projector. That projector was set by agreement with VASP, so a repeat in VASP isn't wholly independent. "}, "run_times": ["melt and quench of 2 cells with the learned potential PET-MAD, 64 runs (166 atoms): 2,088 to 6,981 s each on 4 vCPUs (AMD EPYC, Intel Xeon).", "r²SCAN relaxation in our DFT code, 127 runs (166 atoms): 126 to 1,321 s each on 16 vCPUs (AMD EPYC, Intel Xeon).", "HSE06 single point in our DFT code, 4 runs (166 atoms): 553 to 970 s each on 16 vCPUs (AMD EPYC, Intel Xeon)."]}